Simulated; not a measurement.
{"series": "Wet etching of Si(CH₃)₂–O in the ring Si(CH₃)₂O(SiH₂O)₃, with 3 further water molecules", "what_changes": "the etchant", "about": "These values are gathered from the members' own records, and the series may have further members that aren't given here. A pair of members is compared in the methods that have both. The methods disagree on it if two put it in opposite orders, each by more than any stated margin, and it's otherwise too close to tell if one is within that margin. Signs are counted likewise. A percentage is null where the mean size is within the margin. Agreement between methods doesn't show that they're right.", "quantities": [{"quantity": "the free-energy barrier at 25 °C, in kJ/mol, as the largest rise from the separate reactants, their complex or an intermediate", "methods_and_checks": ["Each cluster is a free molecule, whose name gives the bond that breaks after a dash, or as atoms 1 and 2 of its SMILES, and one step's rate isn't a film's etch rate. The functionals' values are def2-TZVPD single points by PySCF 2.15.1, in SMD water unless another continuum is named, on B3LYP-D4's structures, which a learned potential proposed, and with B3LYP-D4's vibrations. Any CCSD(T) is Psi4 1.11's DLPNO, with MP2's correction to the basis limit and ωB97M-V's solvation. The separate reactants are the cluster alone, and the etchant with its waters, each at 1 mol/L but for water, which is pure. Every method's barrier is along the path whose top is the lowest found by ωB97M-V, though it may start from a minimum beside that path, and every method's highest free energy is on that same path, which needn't be the lowest by the other methods. These calculations missed their check against measurements. ωB97M-V's barriers are 13 kJ/mol (17%) off on average for molecules in water, and order 49 of 53 clearly different pairs rightly, but its differences are about as far off as the measured ones are large. Against films' etch rates it's 27 kJ/mol (30%) off for Si, Ge and their compounds, and 44 (54%) too low for metals' oxides. It orders only 24 of 35 clear pairs of films rightly, and wrongly makes nitride faster than silica in dilute HF, and Ge slower than Si in H₂O₂.", {"for": ["OH⁻", "H₃O⁺ (hydrolysis)", "water, helped by H₃PO₄"], "about": "Water's own path also runs in such a bath, so a barrier above water's doesn't mean that this etchant slows the step."}, {"for": ["H₃O⁺ (hydrolysis)"], "about": "H₃O⁺ has to stay beside the bond, and one of its own few waters attacks, so its barrier is probably higher than in a bath. "}, {"for": ["HF with H₃O⁺"], "about": "The etchant's parts start together, and the cost of bringing them together from a dilute bath is left out."}], "members": [{"member": "water", "note": "Direct.", "ωB97M-V": 130.7, "PBE0-D3(BJ)": 128.4, "r²SCAN-D4": 118.0, "LC-ωPBE-D3(BJ)": 128.5, "ωB97M-V in C-PCM": 143.2}, {"member": "OH⁻", "note": "Associative.", "ωB97M-V": 67.1, "PBE0-D3(BJ)": 73.7, "r²SCAN-D4": 65.5, "LC-ωPBE-D3(BJ)": 74.3, "ωB97M-V in C-PCM": 65.4}, {"member": "H₃O⁺ (hydrolysis)", "note": "Associative. Its record lists a doubt.", "PBE0-D3(BJ)": 103.7, "r²SCAN-D4": 105.3, "LC-ωPBE-D3(BJ)": 101.7, "ωB97M-V in C-PCM": 102.6}, {"member": "HF", "note": "Associative.", "ωB97M-V": 95.3, "PBE0-D3(BJ)": 99.0, "r²SCAN-D4": 92.2, "LC-ωPBE-D3(BJ)": 99.2, "ωB97M-V in C-PCM": 108.5}, {"member": "F⁻", "note": "Associative.", "ωB97M-V": 78.4, "PBE0-D3(BJ)": 85.7, "r²SCAN-D4": 76.2, "LC-ωPBE-D3(BJ)": 90.0, "ωB97M-V in C-PCM": 77.2}, {"member": "HF₂⁻", "note": "Associative.", "ωB97M-V": 81.0, "PBE0-D3(BJ)": 86.1, "r²SCAN-D4": 74.8, "LC-ωPBE-D3(BJ)": 89.0, "ωB97M-V in C-PCM": 83.8}, {"member": "HF with H₃O⁺", "note": "Direct. Its zero leaves out the coming together of HF and H₃O⁺ from a dilute bath, whose free energy is +21 kJ/mol by ωB97M-V at 1 mol/L, from three waters round each.", "ωB97M-V": 87.5, "PBE0-D3(BJ)": 92.9, "r²SCAN-D4": 88.3, "LC-ωPBE-D3(BJ)": 90.0, "ωB97M-V in C-PCM": 97.0}, {"member": "water, helped by H₃PO₄", "note": "Direct.", "ωB97M-V": 104.3, "PBE0-D3(BJ)": 104.3, "r²SCAN-D4": 104.6, "LC-ωPBE-D3(BJ)": 98.7, "ωB97M-V in C-PCM": 112.3}]}, {"quantity": "the path's highest free energy above the separate reactants at 25 °C, in kJ/mol", "methods_and_checks": ["Each cluster is a free molecule, whose name gives the bond that breaks after a dash, or as atoms 1 and 2 of its SMILES, and one step's rate isn't a film's etch rate. The functionals' values are def2-TZVPD single points by PySCF 2.15.1, in SMD water unless another continuum is named, on B3LYP-D4's structures, which a learned potential proposed, and with B3LYP-D4's vibrations. Any CCSD(T) is Psi4 1.11's DLPNO, with MP2's correction to the basis limit and ωB97M-V's solvation. The separate reactants are the cluster alone, and the etchant with its waters, each at 1 mol/L but for water, which is pure. Every method's barrier is along the path whose top is the lowest found by ωB97M-V, though it may start from a minimum beside that path, and every method's highest free energy is on that same path, which needn't be the lowest by the other methods. These calculations missed their check against measurements. ωB97M-V's barriers are 13 kJ/mol (17%) off on average for molecules in water, and order 49 of 53 clearly different pairs rightly, but its differences are about as far off as the measured ones are large. Against films' etch rates it's 27 kJ/mol (30%) off for Si, Ge and their compounds, and 44 (54%) too low for metals' oxides. It orders only 24 of 35 clear pairs of films rightly, and wrongly makes nitride faster than silica in dilute HF, and Ge slower than Si in H₂O₂.", {"for": ["OH⁻", "H₃O⁺ (hydrolysis)", "water, helped by H₃PO₄"], "about": "Water's own path also runs in such a bath, so a barrier above water's doesn't mean that this etchant slows the step."}, {"for": ["H₃O⁺ (hydrolysis)"], "about": "H₃O⁺ has to stay beside the bond, and one of its own few waters attacks, so its barrier is probably higher than in a bath. "}, {"for": ["HF with H₃O⁺"], "about": "The etchant's parts start together, and the cost of bringing them together from a dilute bath is left out."}], "members": [{"member": "water", "ωB97M-V": 130.7, "PBE0-D3(BJ)": 128.4, "r²SCAN-D4": 118.0, "LC-ωPBE-D3(BJ)": 128.5, "ωB97M-V in C-PCM": 143.2}, {"member": "OH⁻", "ωB97M-V": 67.1, "PBE0-D3(BJ)": 73.7, "r²SCAN-D4": 65.5, "LC-ωPBE-D3(BJ)": 74.3, "ωB97M-V in C-PCM": 65.4}, {"member": "H₃O⁺ (hydrolysis)", "PBE0-D3(BJ)": 103.7, "r²SCAN-D4": 105.3, "LC-ωPBE-D3(BJ)": 101.7, "ωB97M-V in C-PCM": 102.6}, {"member": "HF", "ωB97M-V": 95.3, "PBE0-D3(BJ)": 99.0, "r²SCAN-D4": 92.2, "LC-ωPBE-D3(BJ)": 99.2, "ωB97M-V in C-PCM": 108.5}, {"member": "F⁻", "ωB97M-V": 78.4, "PBE0-D3(BJ)": 85.7, "r²SCAN-D4": 76.2, "LC-ωPBE-D3(BJ)": 90.0, "ωB97M-V in C-PCM": 77.2}, {"member": "HF₂⁻", "ωB97M-V": 81.0, "PBE0-D3(BJ)": 86.1, "r²SCAN-D4": 74.8, "LC-ωPBE-D3(BJ)": 89.0, "ωB97M-V in C-PCM": 83.8}, {"member": "HF with H₃O⁺", "ωB97M-V": 87.5, "PBE0-D3(BJ)": 92.9, "r²SCAN-D4": 88.3, "LC-ωPBE-D3(BJ)": 90.0, "ωB97M-V in C-PCM": 97.0}, {"member": "water, helped by H₃PO₄", "ωB97M-V": 104.3, "PBE0-D3(BJ)": 104.3, "r²SCAN-D4": 104.6, "LC-ωPBE-D3(BJ)": 98.7, "ωB97M-V in C-PCM": 112.3}]}, {"quantity": "the free energy of the whole reaction with the neutral reagent, between separate molecules with no explicit water at 25 °C, in kJ/mol", "methods_and_checks": ["Each cluster is a free molecule, whose name gives the bond that breaks after a dash, or as atoms 1 and 2 of its SMILES, and one step's rate isn't a film's etch rate. The functionals' values are def2-TZVPD single points by PySCF 2.15.1, in SMD water unless another continuum is named, on B3LYP-D4's structures, which a learned potential proposed, and with B3LYP-D4's vibrations. Any CCSD(T) is Psi4 1.11's DLPNO, with MP2's correction to the basis limit and ωB97M-V's solvation. The separate reactants are the cluster alone, and the etchant with its waters, each at 1 mol/L but for water, which is pure.", "Against eight measured equilibria, ωB97M-V's net reactions are 28 kJ/mol (109%) too favourable for the four in which HF replaces a borate's OH, and 6 (47%) off on average for the rest.", {"for": ["HF"], "about": "Against the NBS tables (Wagman et al., J. Phys. Chem. Ref. Data 11, Suppl. 2, 1982), ωB97M-V in SMD hydrates a lone HF 14 kJ/mol (43%) too weakly, and a water 4 kJ/mol (16%) too strongly, which by itself makes the side with HF too high."}], "members": [{"member": "water", "ωB97M-V": 28.4, "PBE0-D3(BJ)": 25.8, "r²SCAN-D4": 24.9, "LC-ωPBE-D3(BJ)": 30.0, "CCSD(T)": 32.2, "ωB97M-V in C-PCM": 27.4}, {"member": "HF", "ωB97M-V": -7.5, "PBE0-D3(BJ)": -6.8, "r²SCAN-D4": -11.8, "LC-ωPBE-D3(BJ)": -4.1, "CCSD(T)": -3.7, "ωB97M-V in C-PCM": -3.7}], "agreement": {"margin": 4.0, "all methods": {"on_each_member's_sign": {"agree": 1, "disagree": 0, "too_close_to_tell": 1}, "on_each_pair's_order": {"agree": 1, "disagree": 0}}, "PBE0-D3(BJ) against ωB97M-V": {"on_each_member's_sign": {"agree": 2, "disagree": 0}, "on_each_pair's_order": {"agree": 1, "disagree": 0}, "mean_difference": -0.95, "mean_absolute_difference_as_percent_of_the_mean_size": 9.2, "mean_absolute_difference_in_changes_between_members_as_percent_of_their_mean_size": 9.2}, "r²SCAN-D4 against ωB97M-V": {"on_each_member's_sign": {"agree": 2, "disagree": 0}, "on_each_pair's_order": {"agree": 1, "disagree": 0}, "mean_difference": -3.9, "mean_absolute_difference_as_percent_of_the_mean_size": 21.7, "mean_absolute_difference_in_changes_between_members_as_percent_of_their_mean_size": 2.2}, "LC-ωPBE-D3(BJ) against ωB97M-V": {"on_each_member's_sign": {"agree": 2, "disagree": 0}, "on_each_pair's_order": {"agree": 1, "disagree": 0}, "mean_difference": 2.5, "mean_absolute_difference_as_percent_of_the_mean_size": 13.9, "mean_absolute_difference_in_changes_between_members_as_percent_of_their_mean_size": 5.0}, "CCSD(T) against ωB97M-V": {"on_each_member's_sign": {"agree": 1, "disagree": 0, "too_close_to_tell": 1}, "on_each_pair's_order": {"agree": 1, "disagree": 0}, "mean_difference": 3.8, "mean_absolute_difference_as_percent_of_the_mean_size": 21.2, "mean_absolute_difference_in_changes_between_members_as_percent_of_their_mean_size": 0.0}, "ωB97M-V in C-PCM against ωB97M-V": {"on_each_member's_sign": {"agree": 1, "disagree": 0, "too_close_to_tell": 1}, "on_each_pair's_order": {"agree": 1, "disagree": 0}, "mean_difference": 1.4, "mean_absolute_difference_as_percent_of_the_mean_size": 13.4, "mean_absolute_difference_in_changes_between_members_as_percent_of_their_mean_size": 13.4}}}]}